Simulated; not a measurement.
{"formula": "PuTe", "space_group": "Pm-3m", "property": "orbital make-up of the electronic states", "method": {"name": "r²SCAN+rVV10, with Löwdin's projections of the states", "program": "our DFT code", "known_error": "In our tests on 61 crystals, our DFT code and VASP agreed within 0.05 eV on a centre and 1 point on a share nine times in ten, but another choice of orbitals often changes a share by 10 to 60% of itself, and typically moves a centre by 0.1 eV, or by 0.3 for an early metal's d and 0.7 for a metal's p."}, "notes": ["Our DFT code projects the states on free atoms' orbitals, made orthogonal by Löwdin's method, and our own script averages over energy, so counts and shares are approximate.", "A shell's centre is the mean energy of the middle 80% of its filled states, over all its element's atoms, and its marks are the means around their 10% and 90% points. Its count includes its share of the bonds, so a formally empty shell has one too.", "Energies are from the Fermi level, and states are counted down to −12 eV, or −17 for Pu 6d, Te 5s and Te 5p. A shell may have gaps between its marks, so its centre is a mean and needn't be a level. Weight in a distant band can pull a mark far out, and the centre too.", "In reality the 5f states of Pu are much changed by spin–orbit coupling and by correlation, which are left out, so their figures are only a rough guide.", "Densities of states are of both spins, and are converged to about 5%, except beside narrow peaks and in dips. Those at the Fermi level are averaged over about 0.1 eV, so beside a steep edge they take in its tail.", "The rest of the states lies in shells that aren't named, such as most elements' outer s, or in no orbital, as between the atoms. Most metals' empty p shells aren't projected on, so their neighbours' counts and shares take in part of that weight.", "The d shell of Pu is wide enough to take in part of the neighbours' states, so its weight in the filled states and at the Fermi level can be too high.", "These states are calculated without spin–orbit coupling, which would split Te 5p.", "The remaining notes are on the crystal's structure and ground state.", "A real form can lie above another if it is made at high pressure or temperature. DFT can also misrank two forms, as r²SCAN puts rutile above anatase, and hcp Co above bcc.", "A partly filled 5f shell has several states in r²SCAN, and a calculation can end in one that is up to 0.1 eV per atom above the lowest, with another gap and another ranking of the magnetic orders. In our tests, r²SCAN's volumes for metals with moments on plutonium ran from 6% too small to 10% too large.", "The ground state's moments on plutonium are the spins alone, without the orbital moments that spin–orbit coupling brings. The real moments on plutonium, and their order, may be quite different, and in many such metals they vanish.", "DFT can miss strong correlation in the 5f bands of plutonium, so the real states at the Fermi level may be quite different.", "r²SCAN+rVV10 can give a metal moments that are too large, or that the real one lacks, and can choose the wrong order."], "values": {"filled_shells": {"Pu 6d": {"electrons_per_atom": 2.2, "centre_eV": null, "lower_mark_eV": null, "upper_mark_eV": -0.6}, "Pu 5f": {"electrons_per_atom": 5.6, "centre_eV": -0.85, "lower_mark_eV": -1.5, "upper_mark_eV": -0.3}, "Te 5s": {"electrons_per_atom": 1.5, "centre_eV": -11.72, "lower_mark_eV": -12.3, "upper_mark_eV": -10.0}, "Te 5p": {"electrons_per_atom": 4.1, "centre_eV": -3.37, "lower_mark_eV": -5.0, "upper_mark_eV": -1.8}}, "states_at_the_fermi_level_per_eV_per_atom": 0.99, "mean_states_per_eV_per_atom_in_ranges_from_the_fermi_level": {"−1.5 to 0 eV": 2.01, "−0.3 to 0 eV": 0.78, "0 to 0.3 eV": 0.75, "0 to 1.5 eV": 0.79}, "shares_at_the_fermi_level_percent": {"Pu 5f": 85, "Pu 6d": 11, "Te 5p": 3, "the rest": 1}, "states_at_the_fermi_level_per_eV_per_atom_of_its_element": {"Pu 6d": 0.21, "Pu 5f": 1.68, "Te 5s": 0.002, "Te 5p": 0.065}}, "structure": {"cell": {"a": 3.807}, "sites": [["Pu", "1a", 0, 0, 0], ["Te", "1b", 0.5, 0.5, 0.5]], "relaxed_in": "r²SCAN+rVV10", "starting_structure": "a calculated one from the Materials Project"}, "ground_state": {"method": "r²SCAN+rVV10", "program": "our DFT code", "energy_above_hull_meV_per_atom": 29, "magnetic_order": "ferromagnetic"}, "notes_on_the_results": {"notes": ["Part of Pu 6d lies far down, among the s bands, which pull its lower mark down to −11.2 eV, and can pull its centre too, which comes out at −3.69 eV, so neither is given as a value.", "Within 1.5 eV of the Fermi level the density of states, per eV and atom and averaged over about 0.1 eV, is highest (4.74) at −1.05 eV. It stays above half of that from −1.23 to −0.88 eV. Within 1.5 eV of the Fermi level it is lowest (0.36) at the lower end of that range.", "The remaining notes are on the crystal's structure and ground state.", "The crystal lies 29 meV per atom above another structure of this formula, a measured one (COD 1537643) in space group Fm-3m."]}, "run_times": {"this_property": ["Our DFT code, r²SCAN+rVV10 single point with density of states (2 atoms, 9×9×9 k-mesh, 17×17×17 k-mesh for the density of states, spin-polarised): 16 s on 4 vCPUs (AMD EPYC)."]}}